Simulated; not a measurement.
{"formula": "Sn3IrS8", "space_group": "R-3m", "property": "surface energy and work function", "of": {"face": "(1 0 -1 7)", "terminations": ["S (out of 3 S), with S at 0.08 Å, 2 S (out of 3 S) at 1.29 Å, 2 Sn at 1.76 Å, S (out of 3 S) at 2.25 Å and S at 2.34 Å beneath it as cut", "2 S (out of 3 S), with S (out of 3 S) at 0.97 Å, S at 1.05 Å, SnIr at 1.60 Å, 2 S (out of 3 S) at 2.25 Å and 2 Sn at 2.73 Å beneath it as cut"]}, "method": {"name": "r²SCAN+rVV10 on a slab", "program": "dft", "known_error": "In our r²SCAN tests, work functions were 0.2 eV too low on average and up to 0.7 (37 faces of 16 crystals), and five elements' mean surface energies within 21% of measurement; compounds' are untested."}, "notes": ["The surface stress is rough: in our test on one face of a metal, it went from 0.8 to 1.9 N/m with the mesh and the thickness.", "Layers, chains or molecules can stay where the learned potential left them, with forces under the limit, so the outer atoms' moves are unsure.", "The cut isn't flat, but goes round some atoms.", "The cut breaks 2.6 Sn–S (2.56 to 2.58 Å) and 0.9 Ir–S (2.38 Å) bonds per nm², for the two new faces together.", "The slab's two sides differ, so its energy and stress are their means, and any pair of numbers is in the order of the terminations.", "The slab is bare and stoichiometric. A learned potential (PET-OMat) chose its cut and starting positions, from which r²SCAN+rVV10 relaxed it, with its middle held. A reconstruction may have been missed, and no other thickness was tried.", "The values leave out spin–orbit coupling."], "caution": "Some of these results are doubtful; see the notes after them.", "structure": {"cell": {"a": 7.305, "c": 16.887}, "sites": [["Sn", "9d", 0.5, 0, 0.5], ["Ir", "3b", 0, 0, 0.5], ["S", "6c", 0, 0, 0.2546], ["S", "18h", 0.1552, 0.8448, 0.5795]], "relaxed_in": "r²SCAN+rVV10", "starting_structure": "a calculated one from the Alexandria database", "slab": {"atoms": 60, "thickness_A": 11.3, "surface_cell": {"a": 7.31, "b": 16.22, "gamma": 103.0}}}, "values": {"mean_surface_energy_J_per_m2": 0.35, "work_function_eV": [5.92, 6.34], "mean_tensile_surface_stress_averaged_over_directions_N_per_m": 0.0, "outer_atoms_move_out_from_slab_middle_A": [{"S": -2.05}, {"S": -0.2}]}, "ground_state": {"method": "r²SCAN+rVV10", "program": "dft", "energy_above_hull_meV_per_atom": 43, "magnetic_order": "none"}, "notes_on_the_results": {"notes": ["Relaxing forms new S–S bonds of 2.23 Å.", "It moves S atoms by up to 2.3 Å, so the values are of a face that has rearranged, and may no longer end as it was cut.", "Another cut of this face gives 0.34 J/m², as the mean of its two sides.", "The remaining notes are on the crystal's structure and ground state.", "The ground state's Fermi level lies about 0.2 eV below a gap of about 1.4 eV, with 1 hole between them for every 12 atoms."]}, "run_times": {"this_property": ["The learned potential PET-OMat, first guess at the structure, which DFT may not use (12 atoms): 12 s on 4 vCPUs (AMD EPYC).", "The learned potential PET-OMat, screening and relaxations of candidate slabs, 2 runs (at most 112 atoms): 42 s (1 face) and 3.0 min (12 faces) on 16 vCPUs (Intel Xeon).", "r²SCAN+rVV10 relaxation in a fixed cell, 3 runs (cell with vacuum): from 8 s (24 atoms, 25 k-points, 5 steps) to 12 min (60 atoms, 15 k-points, 17 steps) on 16 vCPUs, summing to 20 min.", "r²SCAN+rVV10 single point, 5 runs: from 28 s (12 atoms, 768 k-points) to 5.5 min (60 atoms, 32 k-points, cell with vacuum) on 16 vCPUs, summing to 10 min.", "Together these used 9.2 vCPU-hours.", "These runs were for 3 cuts of its faces together."]}}